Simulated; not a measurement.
{"formula": "Pt5PbSi", "space_group": "P4/mmm", "property": "electron–phonon coupling and superconductivity", "method": {"name": "Harmonic phonons and their coupling to the electrons by linear response in PBEsol, with spin–orbit coupling, and then the isotropic Eliashberg equations, with an assumed μ* of 0.13, the conventional value (arXiv:cond-mat/9604124), which we take at the phonons' root mean square energy", "program": "dft", "known_error": "In our tests on 11 heavy superconductors it gave 0.4 to 3.4 times the measured transition temperatures, and typically 0.8 times."}, "notes": ["The mesh of phonons stands for a supercell 12 Å wide. The electrons' smearing of 0.4 eV, with which the phonons were calculated, can hide a weak charge-density wave. For the sums over the Fermi surface, the phonons and their coupling were interpolated onto a much denser mesh.", "A transition temperature of zero means that none was found down to 0.1 K.", "It's in PBEsol since we don't run r²SCAN's linear response with spin–orbit coupling."], "caution": "Some of these results are doubtful; see the notes after them.", "values": {"electron_phonon_coupling_lambda": 0.17, "lambda_by_the_element_that_moves": {"Pt": 0.13, "Pb": 0.03, "Si": 0.01}, "three_lowest_branches_share_of_lambda_percent": 27, "most_strongly_coupled_share_of_the_zone_that_gives_half_of_lambda_percent": 25, "superconducting_temperature_K": 0.0, "superconducting_temperature_at_other_mu_star_K": {"0.10": 0, "0.16": 0}, "superconducting_temperature_anisotropic_K": 0.0, "sommerfeld_coefficient_with_phonon_enhancement_mJ_per_K2_per_mol_of_formula_units": 3.5, "states_of_both_spins_at_fermi_level_per_eV_per_atom": 0.18, "plasma_energy_eV": 2.3, "root_mean_square_fermi_speed_1e6_m_per_s": 0.43, "coupling_weighted_logarithmic_mean_phonon_energy_meV": 9.9, "coupling_weighted_root_mean_square_phonon_energy_meV": 14, "lambda_times_mean_square_phonon_energy_meV2": 33, "phonon_energy_below_which_half_of_lambda_lies_meV": 10, "highest_phonon_energy_meV": 48}, "structure": {"cell": {"a": 3.994, "c": 7.219}, "sites": [["Pt", "1a", 0, 0, 0], ["Pt", "4i", 0, 0.5, 0.3033], ["Pb", "1c", 0.5, 0.5, 0], ["Si", "1b", 0, 0, 0.5]], "relaxed_in": "r²SCAN", "starting_structure": "a calculated one from the Materials Project"}, "ground_state": {"method": "r²SCAN", "program": "dft", "energy_above_hull_meV_per_atom": 16, "magnetic_order": "none"}, "notes_on_the_results": {"notes": ["The values aren't for the structure given, but for the one to which it relaxes again in PBEsol without spin–orbit coupling, where its volume is 1.6% smaller.", "With an eighth of the points on the mesh for the Fermi surface, λ comes out 2% higher. The full mesh's density of states is within 3% of the converged one. The phonons' own mesh wasn't refined. At q = (0.5, 0, 0), q = (0.5, 0, 0.5), q = (0.5, 0.5, 0) and q = (0.5, 0.5, 0.5) in the reciprocal axes of the cell that is given, where a distortion would double the primitive cell, the phonons are merely interpolated, so an instability there could be missed."]}, "run_times": {"this_property": ["PBEsol single point, 2 runs (7 atoms): 4 s (72 k-points) and 12 s (810 k-points) on 4 vCPUs (Intel Xeon).", "PBEsol relaxation (7 atoms, 384 k-points, 5 steps): 7 s on 4 vCPUs (AMD EPYC).", "PBEsol+SOC DFPT electron–phonon coupling with its ground state, Boltzmann resistivity and Eliashberg equations (7 atoms, 486 k-points, 18-point q-mesh, 9,216-point fine k- and q-mesh): 55 min on 60 vCPUs (Intel Xeon).", "Together these used 55 vCPU-hours."]}}